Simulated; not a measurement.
{"formula": "CdIn4Br6", "space_group": "P4/mnc", "property": "lattice thermal conductivity", "of": {"temperature_K": 300}, "method": {"name": "the phonons' Boltzmann equation with three-phonon, four-phonon and isotope scattering, and wave-like tunnelling between branches, on forces from r²SCAN+rVV10", "program": "The DFT code, phono3py 4.13 and FourPhonon 1.3, with our own scripts for the force constants", "known_error": "In our tests near 300 K, some in PBEsol, crystals that were too anharmonic for this method or had imaginary modes came out at 0.3 to 4 times the measured value."}, "notes": ["The crystal is taken as perfectly ordered, and any mixing of its elements on one kind of site, as in a solid solution, would usually lower the conductivity, and greatly if their masses differ widely.", "An element's sites are numbered in the order in which the structure lists them.", "Wavevectors q are in the reciprocal axes of the conventional cell.", "The remaining notes are on the crystal's structure and ground state.", "The gap of a halide in r²SCAN+rVV10 is typically 25 to 35% too narrow, by our tests."], "caution": "Some of these results are doubtful; see the notes after them.", "values": {"conductivity_W_per_m_K": null}, "structure": {"cell": {"a": 8.443, "c": 9.342}, "sites": [["Cd", "2a", 0, 0, 0], ["In", "8g", 0.1428, 0.6428, 0.25], ["Br", "4e", 0, 0, 0.2896], ["Br", "8h", 0.1545, 0.297, 0]], "relaxed_in": "r²SCAN+rVV10", "starting_structure": "a guess, made by putting other elements into another crystal's structure, and relaxing or resizing it with learned potentials"}, "ground_state": {"method": "r²SCAN+rVV10", "program": "dft", "energy_above_hull_meV_per_atom": 4, "magnetic_order": "none"}, "notes_on_the_results": {"notes": ["The conductivity isn't settled, since at 300 K the calculated widths of its phonons are on average 17.6% of their frequencies, counting none as over 100%, and we trust this perturbation theory only up to 8%. The fitted force constants give no imaginary phonon.", "The solution itself came to 0.28 W/(m K), as a mean over directions. That and the figures below may be far off, and count as no values. In our tests, crystals that were too anharmonic mostly came out at 0.4 to 0.9 times their measured conductivities, but CuI at 4 times. The force constants were fitted to the forces in 62 randomly displaced supercells, with Born charges found by perturbation theory with r²SCAN.", "By direction, the solution came to 0.27 W/(m K) in the plane of a and b, and 0.29 along c.", "The heat capacity is 1.35 MJ/(m³ K). In displacements as large as classical thermal motion's, the cubic forces are 28% of the harmonic ones. The strongest bonds set that figure, which says little of a loosely held atom. Over all the modes, most of which carry little heat, the phonons' widths are on average 17.6% of their frequencies. Four-phonon collisions make 28% of the scattering of those that carry the heat.", "Half of the heat is carried by phonons below 17 cm⁻¹, and nine tenths below 69, in a spectrum that reaches 177 and whose widest gap runs from 145 to 169. Half is carried by free paths of over 5.3 nm, in modes that hold 0.50% of the heat capacity. Half is carried by phonons that are faster than 1.2 km/s, and half by those that live longer than 3.6 ps. These medians follow whichever modes still carry the heat, so more scattering can raise them.", "By frequency, in steps of 20 cm⁻¹ from zero, the shares of the heat are 58, 24, 6, 4, 3 and 3%, with 3% above 120. By branch, counted from the lowest at each wavevector, the first 6 carry 30, 26, 14, 2, 3 and 3%, and the other 60 together 23%.", "These are the 8 modes with the largest shares of the heat on this mesh of 343 wavevectors, each with its number of equivalent wavevectors, its frequency, speed and lifetime, and their joint share: branch 1 at q = (1/7, 0, 0), ×4, 8 cm⁻¹, 1.4 km/s, 23 ps, 5.6%; branch 3 at q = (1/7, 0, 0), ×4, 13 cm⁻¹, 2.3 km/s, 8.4 ps, 5.2%; branch 2 at q = (1/7, 0, 1/7), ×8, 12 cm⁻¹, 1.4 km/s, 11 ps, 4.4%; branch 2 at q = (1/7, 0, 0), ×4, 9 cm⁻¹, 1.6 km/s, 15 ps, 4.4%; branch 1 at q = (1/7, 0, 1/7), ×8, 9 cm⁻¹, 1.1 km/s, 14 ps, 3.7%; branch 3 at q = (0, 0, 1/7), ×2, 12 cm⁻¹, 2.4 km/s, 11 ps, 3.3%; branch 1 at q = (0, 0, 1/7), ×2, 8 cm⁻¹, 1.4 km/s, 29 ps, 3.1%; branch 2 at q = (0, 0, 1/7), ×2, 8 cm⁻¹, 1.4 km/s, 29 ps, 3.1%. The modes nearest Γ also stand for the longer waves that the mesh misses, so their shares, and those of the lowest frequencies, depend on the mesh. The four-phonon rates are sampled at random, so the lifetime and share of a mode that is scattered mostly that way can be far off.", "It would be 18% higher without four-phonon scattering, the same with one isotope of each element, and the same by relaxation times. Tunnelling between modes gives 58% of it, or 0.16 W/(m K), which is left out of the shares of the heat above. Our own correction for the longest sound waves, which phono3py's mesh samples poorly, gives 7% of the conductivity. In grains of 100 nm, whose walls scatter every phonon, it is 0.26 W/(m K), or 93% as much. That includes 0.16 W/(m K) of tunnelling, which was calculated again with the walls' scattering added to the modes' widths. Of the heat in those grains, tunnelling aside, half is carried below 18 cm⁻¹ and nine tenths below 74, and the lowest three branches carry 66%. With tunnelling, the conductivity within such a grain is 0.26 W/(m K) along a, 0.26 along b and 0.27 along c. Tunnelling isn't calculated again for the mean values without four-phonon scattering and with one isotope of each element, but is held at 0.16 W/(m K).", "By the fitted force constants, the lowest optical mode at Γ is 20 cm⁻¹, with 94% of its kinetic energy on In; and the lowest mode of the waves that double the cell, at M, is 21 cm⁻¹, moving the atoms mostly perpendicular to c, with 59% of its kinetic energy on In, 27% on Br (16% on Br2 and 10% on Br1) and 14% on Cd. Under 40 cm⁻¹ the fit can be off by tens of cm⁻¹, and can hide a weak instability. A mode can be low because its atoms are heavy, so these shares needn't show which atom is held most loosely.", "At 300 K its phonons are strongly damped. Heat then also shifts their frequencies, which is left out, and can change the value by a third or more.", "A separate calculation of its harmonic spectrum, by frozen waves, found no imaginary mode at its own wavevectors."]}, "run_times": {"this_property": ["Drawing of randomly displaced supercells: 2 s on 4 vCPUs (AMD EPYC).", "r²SCAN+rVV10 single point, 66 runs: from 8 s (88 atoms, 2 k-points) to 49 s (110 atoms, 4 k-points) on 16 vCPUs, summing to 19 min.", "r²SCAN DFPT permittivity and Born charges with their ground state (22 atoms, 36 k-points, further k-points of its own for the field's response): 19 s on 16 vCPUs (AMD EPYC).", "phono3py and FourPhonon, phonon Boltzmann transport with three-phonon scattering and randomly sampled four-phonon processes, after a fit of force constants to given forces (22 atoms, 343 three-phonon q-points): 3.5 min on 16 vCPUs (Intel Xeon).", "Together these used 6.0 vCPU-hours."]}}